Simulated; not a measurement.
{"formula": "HfZr3O8", "space_group": "I-42m", "property": "point defect", "of": {"defect": "interstitial Zr"}, "method": {"name": "HSE06 supercell at one k-point, with the atoms relaxed from where r²SCAN left them after a search in PBEsol, and corrected for its size, with r²SCAN's changes of energy in a larger supercell of 144 atoms", "program": "VASP 6.6.1, with our DFT code for the band gap and the permittivities, and pydefect 0.10.1 for the correction", "known_error": "This sort of defect wasn't checked systematically, but donors' levels deeper than 0.1 eV were 0.3 eV from measured ones on average, and anion vacancies' 0.5 eV; those tests had no larger supercell and no relaxation in the hybrid."}, "notes": ["Charges from +4 to 0 were calculated, in a supercell of 60 atoms whose images lie 9.6 Å apart. There, at one mean-value k-point, away from Γ, VASP relaxed 18 defect structures with PBEsol, and then, with r²SCAN, the best at each charge that the defect held. A relaxation stops, often at its first step in the second functional, once it is predicted to gain under 4 meV more in the first or 8 meV in the second, and that gain is counted. One that runs out of steps may have up to 50 meV left. The size correction (after Kumagai and Oba) uses a static permittivity of 18 to 86 by axis.", "Each charge's spin was chosen in PBEsol, at a k-point that splits degenerate levels, so a higher one may be the true one. Only its likeliest places were calculated, so a lower one may have been missed. Only the nearest neighbours are listed, so longer bonds may be left out.", "The remaining notes are on the crystal's structure and ground state.", "The gap in r²SCAN is typically 20 to 30% too narrow, by our tests."], "caution": "Some of these results are doubtful; see the notes after them.", "structure": {"cell": {"a": 5.084, "c": 10.444}, "sites": [["Hf", "2a", 0, 0, 0], ["Zr", "2b", 0, 0, 0.5], ["Zr", "4d", 0, 0.5, 0.25], ["O", "8i", 0.2487, 0.2487, 0.098], ["O", "8i", 0.2501, 0.2501, 0.8487]], "relaxed_in": "r²SCAN", "starting_structure": "an ordered model of a disordered alloy, made by putting other elements into a structure from the Materials Project or the Crystallography Open Database and relaxing it with the learned potential PET-OMat"}, "values": {"host_band_gap_eV": 5.84, "stable_charges": [4, 2, 1, 0], "further_charges_may_be_stable": true, "transition_levels": [{"charges": "+4/+2", "above_valence_band_eV": 3.65, "below_conduction_band_eV": 2.18}, {"charges": "+2/+1", "above_valence_band_eV": 4.22, "below_conduction_band_eV": 1.62}, {"charges": "+1/0", "above_valence_band_eV": 4.37, "below_conduction_band_eV": 1.47}]}, "ground_state": {"method": "r²SCAN", "program": "our DFT code", "energy_above_hull_meV_per_atom": 32, "magnetic_order": "none"}, "notes_on_the_results": {"notes": ["VASP then relaxed the perfect cell and five of the defect's structures in HSE06, on the same lattice. The perfect cell's atoms hardly moved. The valence-band top is the perfect cell's highest level, moved by r²SCAN's step from its k-point to the true top. The gap of 5.84 eV is HSE06's by our DFT code on r²SCAN's structure, plus the 0.01 eV by which relaxing widened it at the cell's k-point. These values leave out spin–orbit coupling, which hardly changes the ground state's gap.", "With r²SCAN, VASP also relaxed the states that are stable or nearly so in a larger supercell, of 144 atoms whose images lie 12.0 Å apart, and corrected them likewise. That changed their energies by −0.34 eV at +4, 0.00 eV at +3, +0.14 eV at +2, +0.10 eV at +1 and +0.07 eV at 0. HSE06 wasn't run in that cell, and its energies at those charges are given the same changes.", "As the Fermi level rises through the gap, the defect's charge goes from +4 to +2, then +1, then 0. (+4/+2) lies 3.65 eV above the valence-band top and 2.18 eV below the conduction-band bottom. It takes more than one electron at once, but there the charge +3 lies 0.00 eV higher, so near that a negative U isn't shown. (+2/+1) lies 4.22 eV above the valence-band top and 1.62 eV below the conduction-band bottom. (+1/0) lies 4.37 eV above the valence-band top and 1.47 eV below the conduction-band bottom. No negative state was found to be stable in the gap.", "Counting from the valence-band top, the study from r²SCAN's energies, in HSE06's gap of 5.83 eV on r²SCAN's structure, has (+4/+2) at 3.63 eV; (+2/+1) at 4.07 eV; (+1/0) at 4.24 eV.", "At a charge of +4, it has 8 O at 2.06 to 2.30 Å. At a charge of +2, it has 8 O at 2.20 to 2.28 Å. At a charge of +1, with one unpaired electron and 68% of the atoms' spin on two Zr, it has 8 O at 2.20 to 2.31 Å. At a charge of 0, it has 8 O at 2.21 to 2.32 Å.", "The defect's own relaxation in HSE06 gained 0.02 eV at +4, 0.01 eV at +3, 0.01 eV at +2, 0.01 eV at +1 and 0.01 eV at 0.", "The following capture's numbers are only for information, and aren't settled, since one of its two states isn't counted as stable. At a charge of +2 the defect can capture a hole from the valence-band top, which frees 3.65 eV. The atoms then move, by 1.4 amu^½ Å in mass-weighted distance, and give 0.64 eV to phonons, so the emission peaks at 3.01 eV. Of that relaxation, 0.34 eV is the correction for the cell's size, mostly for the ions' polarisation beyond it. The motion and its forces are only those within the cell. By the forces that set off that motion, the phonons' mean energy is 65 meV, and so the Huang–Rhys factor is 9.7. That makes the band 0.48 eV wide at half its height in the cold, and 0.52 eV at 300 K. The two states' parabolas cross 3.6 eV up, which is the classical barrier to capture without light. Any error in HSE06's gap passes into these energies. This capture is at the level (+3/+2), 3.65 eV above the valence-band top and 2.19 eV below the conduction-band bottom. That isn't among the levels above, since the state at a charge of +3 misses being stable by 0.00 eV where it comes nearest. In that state, with one unpaired electron and 53% of the atoms' spin on one Zr, it has 8 O at 2.16 to 2.28 Å.", "Where Zr has a partly filled d or f shell, its levels are less sure, since its starting structures and spins are r²SCAN's, and a hybrid too can misplace such a shell. No run was made at a negative charge, since the search stops where PBEsol shows no level of the defect's own for more electrons, so such a state isn't ruled out.", "The charge +1 is stable by only 0.08 eV, which is within this method's error, so it may not be stable at all. HSE06 often makes so wide a gap too narrow, by a few tenths of an eV or, in the widest, by over 2 eV, so levels may lie further from one edge or both than is given, and one just inside the true gap may be missed."]}, "run_times": {"this_property": ["Our DFT code, HSE06 single point with band energies (12 atoms, 75 k-points, bands at 7 k-points): 78 s on 16 vCPUs (AMD EPYC).", "Our DFT code, r²SCAN single point with band energies (12 atoms, 147 k-points, bands at 4 k-points): 10 s on 4 vCPUs (AMD EPYC).", "Our DFT code, r²SCAN DFPT Γ-point phonons, permittivity and Born charges with their ground state (12 atoms, 75 k-points, 75-point k-mesh for the density and further k-points of its own for the field's response): 21 s on 16 vCPUs (AMD EPYC).", "pydefect, finite-size charge corrections, 28 runs: 1 to 4 s each on 4 vCPUs (AMD EPYC), summing to 62 s.", "Its runs, timed or not, include those on the perfect crystal, and the semilocal search for the defect's structures."]}}